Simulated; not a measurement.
{"formula": "CrAuAl2", "space_group": "P4/mmm", "property": "altermagnetism and spin splitting", "method": {"name": "r²SCAN", "program": "dft", "known_error": "Its classing of a given order agreed with a second analysis for all 137 antiferromagnets in our tests, so it is as sure as the calculated order and structure."}, "notes": ["The values leave out spin–orbit coupling.", "The remaining notes are on the crystal's structure and ground state.", "r²SCAN puts the magnetic metals Cr, Fe and Co too low in energy beside many of their compounds, so one that has been made can seem unstable, most of all where that element is among its competing phases.", "r²SCAN can give a metal moments that are too large, or that the real one lacks, and can choose the wrong order."], "structure": {"cell": {"a": 3.984, "c": 3.79}, "sites": [["Cr", "1a", 0, 0, 0], ["Au", "1c", 0.5, 0.5, 0], ["Al", "2e", 0, 0.5, 0.5]], "relaxed_in": "r²SCAN", "starting_structure": "a calculated one from the Alexandria database"}, "values": {"is_altermagnet": false, "largest_spin_moment_within_a_sphere_μB": 3.01}, "ground_state": {"method": "r²SCAN", "program": "dft", "energy_above_hull_meV_per_atom": 76, "magnetic_order": "antiferromagnetic"}, "notes_on_the_results": {"notes": ["In the calculated order, spins are parallel out to 3.79 Å, and opposed in 1/4 of the Cr–Cr pairs at 3.98 Å and in 1/4 at 5.50 Å. The real crystal's pattern can be another.", "It isn't an altermagnet, since a translation takes one spin's atoms to the other's, which makes the two spins' bands the same at every k-point. None of the orders that were searched is one."]}}